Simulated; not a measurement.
{"formula": "HgRh2Se4", "space_group": "Fd-3m", "property": "point defect", "of": {"defect": "Hg vacancy"}, "method": {"name": "r²SCAN supercell at one k-point, searched from several starting structures in PBEsol, corrected for its size, and set against HSE06's band edges", "program": "VASP 6.6.1, with our DFT code for the band edges and the permittivity, and pydefect 0.10.1 for the correction"}, "notes": ["Charges from +2 to −2 were calculated, in a supercell of 56 atoms whose images lie 10.7 Å apart. There, at one mean-value k-point, away from Γ, VASP relaxed 23 defect structures with PBEsol, and then, with r²SCAN, the best at each charge that the defect held. A relaxation stops, often at its first step in the second functional, once it is predicted to gain under 4 meV more in the first or 8 meV in the second, and that gain is counted. One that runs out of steps may have up to 50 meV left. The size correction (after Kumagai and Oba) uses a static permittivity of 19.0, from our DFT code's perturbation theory with r²SCAN. That functional gives this crystal a direct gap of only 0.50 eV, so the permittivity is a rough one, from a coarse k-mesh that avoids the points of high symmetry.", "At a charge of 0 or above, the vacancy's holes can bond the anions around it in many ways. So further starting structures brought those anions together, or moved one towards the empty site. The most promising new structures, if any, were also relaxed in r²SCAN, and count where it finds them clearly lower. A still lower one isn't ruled out. This method has missed carriers that trap themselves on low-spin Co in its oxides, so it may miss one on Rh here, and a level near a band edge may in truth be deeper."], "caution": "Some of these results are doubtful; see the notes after them.", "structure": {"origin_choice": 2, "cell": {"a": 10.717}, "sites": [["Hg", "8a", 0.125, 0.125, 0.125], ["Rh", "16d", 0.5, 0.5, 0.5], ["Se", "32e", 0.268, 0.268, 0.268]], "relaxed_in": "r²SCAN", "starting_structure": "a calculated one, made by putting other elements into a structure from the Materials Project or the Crystallography Open Database and relaxing it with the learned potential PET-OMat"}, "values": {"host_band_gap_eV": 0.95, "stable_charges": [0, -1, -2], "further_charges_may_be_stable": true, "transition_levels": [{"charges": "0/-1", "above_valence_band_eV": null, "below_conduction_band_eV": null}, {"charges": "-1/-2", "above_valence_band_eV": 0.6, "below_conduction_band_eV": 0.35}], "formation_energy_with_fermi_level_at_valence_band_top_eV": {"0": null, "-1": 1.59, "-2": 2.19}, "formation_energy_with_fermi_level_in_mid_gap_eV": 1.12, "growth_for_these_energies": {"favours_the_defect": "most", "chemical_potentials_from_elements_at_0_K_eV": {"Hg": 0.0}, "in_equilibrium_with": ["elemental Hg"]}, "unpaired_electrons": {"-1": 1, "-2": 0}, "capture_of_a_carrier": {"charge_before": -2, "captures": "hole", "zero_phonon_line_eV": 0.6, "relaxation_energy_eV": 0.05, "mean_phonon_energy_meV": null, "huang_rhys_factor": null, "classical_barrier_to_nonradiative_capture_eV": null, "emission_peak_if_radiative_eV": 0.55, "emission_width_at_300_K_eV": 0.12}}, "ground_state": {"method": "r²SCAN", "program": "our DFT code", "energy_above_hull_meV_per_atom": 2, "magnetic_order": "none"}, "notes_on_the_results": {"notes": ["Aligned by the mean electrostatic potential, HSE06's valence-band top lies 0.28 eV below r²SCAN's, and its conduction-band bottom 0.26 eV above r²SCAN's, whose gap is 0.40 eV with the supercell's settings. These values leave out spin–orbit coupling, which narrows the ground state's gap by 0.09 eV. Unless it is said below, a deep level stays put while those edges move, so its depth changes by that edge's shift.", "The level (0/−1) isn't given: a further hole may well be held like the one before it, but this method can't show how deeply. It isn't known whether the defect can turn positive.", "At a charge of −2, its 4 nearest Se (at first 2.65 Å away) move about 0.1 Å inwards. At a charge of −1, with one unpaired electron and 34% of the atoms' spin on four Se, its 4 nearest Se (at first 2.65 Å away) move about 0.1 Å inwards.", "These energies put the crystal 2 meV per atom above its competing phases of other formulas, which is within the functional's error, so it is taken as level with them, which narrows the chemical potentials' range or fixes them.", "At a charge of −2 the defect can capture a hole from the valence-band top, which frees 0.60 eV. The atoms then move, by 1.2 amu^½ Å in mass-weighted distance, and give 0.05 eV to phonons, so the emission peaks at 0.55 eV. They relax too little within the cell for the phonons' energy to be told from noise, but by a classical estimate the band is 0.12 eV wide at half its height at 300 K. As it came, that energy is 18 meV, for a Huang–Rhys factor of 2.8, which is only for information. The two states' parabolas cross 1.5 eV up, which is the classical barrier to capture without light. Any error in HSE06's gap passes into these energies. With so little relaxation the barrier can't be told from noise either. In our tests in GaN, this method's emission peaks were 0.15 to 0.9 eV too low.", "These further numbers aren't settled. By r²SCAN's own states, at +2, +1, 0, −1 and −2, (0/−1) lies 0.15 eV inside the valence band. A carrier in a wide orbital is counted from its band edge there, and moves with it from r²SCAN to HSE06. The energy of so spread a hole depends on the cell. At its one k-point, the perfect crystal's highest filled level lies 0.08 eV below the valence-band top.", "These numbers aren't settled, and are only for information. With the Fermi level at the valence-band top, the formation energy came out at 1.47 eV or less at a charge of 0. A bound isn't a run's energy, but that of the next charge with a weakly bound carrier added.", "With the Fermi level at the valence-band top, the formation energy is 2.02 eV at a charge of +2 and 1.83 eV at +1. By these runs those charges are never stable, and in a larger cell the defect may not keep them.", "The remaining notes are on the crystal's structure and ground state.", "In r²SCAN, a gap as narrow as this crystal's is often half the real one, or less."], "on_the_method": {"known_error": "This sort of defect wasn't checked systematically, but donors' levels deeper than 0.1 eV were 0.4 eV from measured ones on average, and anion vacancies' 0.6 eV; formation energies were 0.5 eV off for Schottky and Frenkel pairs, nearly all in halides, and a like calculation of neutral oxygen vacancies was 0.8 eV off."}}, "run_times": {"this_property": ["Our DFT code, r²SCAN single point (14 atoms, 3×3×3 k-mesh): 9 s on 4 vCPUs (Intel Xeon).", "Our DFT code, HSE06 single point with band energies (14 atoms, 4×4×4 k-mesh, bands at 2 k-points): 2.0 min on 16 vCPUs (Intel Xeon).", "Our DFT code, HSE06 single point (14 atoms, 4×4×4 k-mesh): 22 s on 16 vCPUs (AMD EPYC).", "Our DFT code, r²SCAN single point with band energies (14 atoms, 4×4×4 k-mesh, bands at 4 k-points): 17 s on 4 vCPUs (Intel Xeon).", "Our DFT code, r²SCAN DFPT permittivity and Born charges with their ground state (14 atoms, 3×3×3 k-mesh): 8.6 min on 4 vCPUs (Intel Xeon).", "Our DFT code, r²SCAN DFPT Γ-point phonons with their ground state (14 atoms, 3×3×3 k-mesh): 14 min on 16 vCPUs (Intel Xeon).", "pydefect, finite-size charge corrections, 23 runs: 2 to 3 s each on 4 vCPUs, summing to 50 s.", "Its runs, timed or not, include those on the perfect crystal, and any on an element, but not those behind its hull of competing phases."]}}